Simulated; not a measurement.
{"formula": "C20H20Cl4CuN14", "space_group": "P-1", "property": "effective masses", "method": {"name": "r²SCAN+rVV10 without spin–orbit coupling or phonons, as the bare bands' conductivity masses, averaged over each edge's carriers at 300 K", "program": "The DFT code and BoltzTraP2 26.3.1"}, "notes": ["A carrier's mass is the harmonic mean over directions.", "The distance to the next band is the least at one k-point, among the states within 0.1 eV of the edge.", "A density-of-states mass is that of one band with both spins which would hold as many carriers.", "The moments are held in their order, which a real crystal may have lost at 300 K. Another order, even of nearly the same energy, can halve or double a heavy mass.", "Values are capped at 50 mₑ. A heavier mass is only rough, and the interpolation's noise can make it far too light.", "Coordinates of k are in the reciprocal axes of the conventional cell.", "The remaining notes are on the crystal's structure and ground state.", "Without a U, the gap in r²SCAN+rVV10 of a compound with moments on an open d shell can be several times too narrow.", "r²SCAN+rVV10 can choose the wrong magnetic order, or give one to a crystal that really has none."], "caution": "Some of these results are doubtful; see the notes after them.", "values": {"electron_mass_mₑ": 18, "electron_masses_by_direction_mₑ": {"along a": 6.8, "at 15° from the normal to the ab plane": "over 50", "at 18° from b": "over 50"}, "electron_density_of_states_mass_mₑ": 11, "effective_density_of_conduction_states_at_300_K_per_cm3": 9e+20, "conduction_bottom_at": "zone-boundary point k = (0, 0.5, 0.5)", "distance_to_the_next_conduction_band_of_its_spin_eV": 0.01, "distance_to_the_conduction_bottom_of_the_other_spin_eV": 0.0, "hole_mass_mₑ": 18, "hole_masses_by_direction_mₑ": {"along a": 6.3, "at 4° from the normal to the ac plane": "over 50", "normal to the ab plane": "over 50"}, "hole_density_of_states_mass_mₑ": 7.6, "effective_density_of_valence_states_at_300_K_per_cm3": 5.2e+20, "valence_top_at": "zone-boundary point k = (0, 0.5, 0.5)", "distance_to_the_next_valence_band_of_its_spin_eV": 0.42, "distance_to_the_valence_top_of_the_other_spin_eV": 0.4}, "structure": {"cell": {"a": 8.109, "b": 8.634, "c": 10.197, "alpha": 83.22, "beta": 67.47, "gamma": 80.01}, "sites": [["Cu", "1a", 0, 0, 0], ["C", "2i", 0.0109, 0.9749, 0.6816], ["C", "2i", 0.099, 0.3068, 0.8958], ["C", "2i", 0.1875, 0.4369, 0.8704], ["C", "2i", 0.2366, 0.517, 0.3159], ["C", "2i", 0.249, 0.1802, 0.0398], ["C", "2i", 0.284, 0.0375, 0.1304], ["C", "2i", 0.2615, 0.3904, 0.4145], ["C", "2i", 0.2948, 0.8516, 0.4921], ["C", "2i", 0.3119, 0.4368, 0.9333], ["C", "2i", 0.3429, 0.3068, 0.0186], ["N", "2i", 0.0225, 0.8213, 0.6608], ["N", "2i", 0.127, 0.9593, 0.2078], ["N", "2i", 0.1243, 0.0726, 0.5923], ["N", "2i", 0.1294, 0.181, 0.9782], ["N", "2i", 0.1715, 0.758, 0.5634], ["N", "2i", 0.2195, 0.6201, 0.2372], ["N", "2i", 0.2705, 0.0083, 0.495], ["H", "2i", -0.0026, 0.3038, 0.852], ["H", "2i", 0.151, 0.8388, 0.2149], ["H", "2i", 0.1561, 0.5375, 0.8054], ["H", "2i", 0.143, 0.3295, 0.4601], ["H", "2i", 0.2828, 0.4396, 0.4996], ["H", "2i", 0.3423, 0.071, 0.2019], ["H", "2i", 0.3793, 0.5389, 0.9183], ["H", "2i", 0.382, 0.9494, 0.0615], ["H", "2i", 0.3782, 0.3047, 0.3613], ["H", "2i", 0.4385, 0.3009, 0.0703], ["Cl", "2i", 0.2675, 0.8583, 0.857], ["Cl", "2i", 0.494, 0.7681, 0.3715]], "relaxed_in": "r²SCAN+rVV10", "starting_structure": "a measured one from the Crystallography Open Database"}, "ground_state": {"method": "r²SCAN+rVV10", "program": "dft", "energy_above_hull_meV_per_atom": 352, "magnetic_order": "ferromagnetic", "kind_of_order_is_decided_in_this_method": false}, "notes_on_the_results": {"notes": ["Electrons, whose edge lies at the zone-boundary point k = (0, 0.5, 0.5): 6.83 mₑ along a, 68 at 15° from the normal to the ab plane and 290 at 18° from b, with a harmonic mean of 18.2. Their density-of-states mass, that of one band with both spins which would hold as many carriers as all their valleys do, is 10.9 mₑ. At the edge's own wavevector, the next band of its spin lies 0.20 eV higher. Among the states within 0.1 eV of the edge, that vertical distance falls to about 0.01 eV. The other spin's edge lies at about the same level.", "Holes, whose edge lies at the zone-boundary point k = (0, 0.5, 0.5): 6.33 mₑ along a, 120 at 4° from the normal to the ac plane and 2800 normal to the ab plane, with a harmonic mean of 18.0. Their density-of-states mass, that of one band with both spins which would hold as many carriers as all their valleys do, is 7.57 mₑ. At the edge's own wavevector, the next band of its spin lies 0.50 eV lower. Among the states within 0.1 eV of the edge, that vertical distance falls to about 0.42 eV. The other spin's edge lies about 0.40 eV lower.", "The gap of these bands, 1.44 eV, is well under HSE06's, 2.87, but HSE06 can overstate the gaps of such compounds, so either may be the nearer.", "The remaining notes are on the crystal's structure and ground state.", "The magnetic order is undecided, since the lowest states are too close to rank with confidence. The spins lie 8.1 Å or more apart and hardly couple, so they would be paramagnetic at all but the lowest temperatures."], "on_the_method": {"known_error": "We have no test on magnets or on crystals of molecules or on bands as narrow as its electrons' and holes', whose masses depend strongly on the functional, and whose real carriers often hop as small polarons."}}, "run_times": {"this_property": ["r²SCAN+rVV10 single point with band energies, 5 runs (59 atoms, 72 k-points, spin-polarised): from 1.7 min (bands at 42 k-points) to 4.8 min (bands at 320 k-points) on 16 vCPUs (Intel Xeon), summing to 15 min.", "BoltzTraP2, band interpolation and Boltzmann transport (59 atoms, 9 bands, 355 irreducible k-points): 3 s on 4 vCPUs (AMD EPYC).", "Together these used 4.0 vCPU-hours."]}}